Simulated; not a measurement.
{"formula": "Ba2NiP3", "space_group": "P2_1/c", "property": "band gap", "method": {"name": "HSE06, without phonons or spin–orbit coupling", "program": "dft", "known_error": "In our tests HSE06 closed several narrow gaps, of up to 0.3 eV, and an optical one of 0.75 eV. A zero can also be false where the real crystal has a lower symmetry."}, "values": {"band_gap_eV": 0.0}, "structure": {"cell": {"a": 6.476, "b": 6.933, "c": 12.894, "beta": 90.16}, "sites": [["Ba", "4e", 0.1184, 0.2462, 0.1623], ["Ba", "4e", 0.3284, 0.7475, 0.0588], ["Ni", "4e", 0.3947, 0.6005, 0.3019], ["P", "4e", 0.1946, 0.0962, 0.4013], ["P", "4e", 0.2049, 0.0908, 0.8966], ["P", "4e", 0.4092, 0.5825, 0.7979]], "relaxed_in": "r²SCAN", "starting_structure": "a guess, made by putting other elements into another crystal's structure, and relaxing or resizing it with learned potentials"}, "ground_state": {"method": "r²SCAN", "program": "dft", "energy_above_hull_meV_per_atom": 44, "band_gap_eV": 0.0, "magnetic_order": "none"}, "run_times": {"this_property": ["HSE06 single point with band energies (24 atoms, 36 k-points, bands at 15 k-points): 1.8 min on 32 vCPUs (Intel Xeon)."]}}